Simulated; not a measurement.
{"formula": "YbCoB5O10", "space_group": "P2_1/c", "property": "magnetic ground state among collinear orders", "method": {"name": "r²SCAN+U (U = 2.3 eV on Co)", "program": "dft", "known_error": "On oxides and halides with a U in our tests, it told rightly whether a magnet has a net moment or is an antiferromagnet in 158 of 184, missed measured ordered moments by 0.3 μB on average, and gave an order to 10 of 11 that really have none."}, "notes": ["The moments are spins alone, and a site's is that within a sphere whose radius is about 0.4 of its atom's shortest bond.", "A label such as O9 counts that element's sites, in the structure's order.", "The values with spin–orbit coupling rest on a further run, with no atom moved and the spins started along c. All the others leave it out.", "r²SCAN binds trivalent Yb too weakly, by about 0.6 eV for each Yb atom beyond its usual error, and divalent YbCl₂ by 0.4, in our tests against measurement. It also puts Yb's filled 4f levels too high, which narrows the gap of a compound of divalent Yb or closes it.", "Beside the open 4f shell of trivalent Ce, Eu or Yb, the gap in r²SCAN+U usually opens at the 4f levels, and was 4 to 8 times too narrow in our tests on five oxides."], "caution": "Some of these results are doubtful; see the notes after them.", "values": {"magnetic_order": "antiferromagnetic", "kind_of_order_is_decided_in_this_method": false, "net_moment_μB_per_formula_unit": 0.0, "site_moments_μB": {"Yb": [0.92, -0.92], "Co": [2.61, -2.61], "O9": [0.05, -0.05]}, "with_spin_orbit": {"sizes_of_spin_moments_μB": {"Yb": 0.85, "Co": 2.61}}, "without_it_on_the_same_k_points": {"sizes_of_spin_moments_μB": {"Yb": 0.92, "Co": 2.61}}, "list_of_orders": [{"order": "the ground state's order (spins opposed in none of the Co–Co pairs at 3.25 Å, all at 5.00 Å, all at 6.92 Å and none of the Co–Yb pairs at 3.51 Å)", "energy_meV_per_magnetic_atom": -1.7}, {"order": "spins opposed in all of the Co–Co pairs at 3.25 Å, none at 5.00 Å, none at 6.92 Å and none of the Co–Yb pairs at 3.51 Å", "energy_meV_per_magnetic_atom": -1.5}, {"order": "spins opposed in none of the Co–Co pairs at 3.25 Å, none at 5.00 Å, all at 6.92 Å and none of the Co–Yb pairs at 3.51 Å", "energy_meV_per_magnetic_atom": -1.2}, {"order": "Co opposed to Yb (spins opposed in none of the Co–Co pairs at 3.25 Å, none at 5.00 Å, none at 6.92 Å and all of the Co–Yb pairs at 3.51 Å)", "energy_meV_per_magnetic_atom": -1.2}, {"order": "parallel spins", "energy_meV_per_magnetic_atom": 0}]}, "structure": {"cell": {"a": 8.485, "b": 7.597, "c": 12.191, "beta": 130.05}, "sites": [["Yb", "4e", 0.058, 0.1864, 0.2462], ["Co", "4e", 0.4681, 0.5977, 0.8683], ["B", "4e", 0.0815, 0.6763, 0.5996], ["B", "4e", 0.1503, 0.604, 0.9866], ["B", "4e", 0.2816, 0.0319, 0.0577], ["B", "4e", 0.3334, 0.5709, 0.2492], ["B", "4e", 0.4736, 0.1877, 0.9097], ["O", "4e", 0.024, 0.7336, 0.973], ["O", "4e", 0.1011, 0.113, 0.9235], ["O", "4e", 0.1143, 0.559, 0.8655], ["O", "4e", 0.1828, 0.6998, 0.2212], ["O", "4e", 0.2323, 0.5321, 0.6485], ["O", "4e", 0.3034, 0.5317, 0.117], ["O", "4e", 0.3093, 0.095, 0.7965], ["O", "4e", 0.3319, 0.6229, 0.5089], ["O", "4e", 0.4178, 0.1527, 0.4283], ["O", "4e", 0.4614, 0.1471, 0.144]], "relaxed_in": "r²SCAN+U (U = 2.3 eV on Co)", "starting_structure": "a measured one from the Crystallography Open Database"}, "ground_state": {"method": "r²SCAN+U", "program": "dft", "energy_above_hull_meV_per_atom": 2}, "notes_on_the_results": {"notes": ["By their coarse meshes of k-points, the list's energies can be several meV off.", "The magnetic order is undecided, since the lowest states are too close to rank with confidence. One of them has a net moment of 2.0 μB per formula unit, and the values are for another. Co spins are parallel out to 3.25 Å, and opposed in all of the Co–Co pairs at 5.00 Å and in all at 6.52 Å. Yb spins are opposed in all of the Yb–Yb pairs at 3.94 Å.", "This is the lowest state found from 53 collinear starts. The list's distances and energies, per Yb or Co atom, are from rougher runs with fewer k-points, on the structure relaxed from parallel spins. With the full k-points, and relaxed only where that promised a gain, this state lies 1.7 meV per Yb or Co atom below parallel spins. Relaxing this order promised next to no gain, so its structure is the one to which the parallel start relaxed. The gap depends on the order: in r²SCAN+U and on the same k-points, another state, with a net moment of 2.0 μB per formula unit, has a gap that is 0.07 eV narrower. The list leaves out further states, from −1.1 up.", "The electrons with a U may settle in several states, and this is the lowest that a search found in this cell.", "The ground state's band edges weren't searched for again with spin–orbit coupling, so its gap with that may be too wide."]}}